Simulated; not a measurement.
{"formula": "K3CePa3Se8", "space_group": "R-3m", "property": "Bader charges", "method": {"name": "r²SCAN+rVV10, with Bader's analysis of the density", "program": "our DFT code", "known_error": "In our tests on over 100 crystals, our DFT code's and VASP's mean charges of an element differed by 0.01 e in the median, and by about 0.3 e at most, in perchlorates, where our DFT code's match a calculation with all the electrons."}, "notes": ["Sites are numbered by element in the order of the structure's list, and are given only where an element's atoms differ by 0.05 e or more.", "A Bader charge is not an oxidation state: in a salt it's usually smaller, and in an alloy it also counts how the atoms share the space.", "Our own script averages the atoms' charges, and gives any maximum of the density on a bond between two like atoms of a non-metal or metalloid to those atoms.", "Electrons between the atoms, as in an electride, count as an atom's unless the density has a maximum there.", "The values leave out spin–orbit coupling.", "The remaining notes are on the crystal's structure and ground state.", "Few compounds of Pa have been made, so a missing competing phase is likelier than usual.", "r²SCAN leaves the 4f electron of trivalent Ce at the Fermi level, which can make an insulator a metal. A partly filled 4f shell has several states in r²SCAN, and a calculation can end in one that is up to 0.1 eV per atom above the lowest.", "A partly filled 5f shell has several states in r²SCAN, and a calculation can end in one that is up to 0.1 eV per atom above the lowest, with another gap and another ranking of the magnetic orders.", "r²SCAN puts the filled 5f levels of protactinium too high and the empty ones too low, which can close a gap, and then makes its magnetic order unreliable.", "r²SCAN+rVV10 can give a metal moments that are too large, or that the real one lacks, and can choose the wrong order."], "caution": "The crystal's structure or ground state is in some doubt; see the notes after the results.", "structure": {"cell": {"a": 8.426, "c": 23.007}, "sites": [["K", "9d", 0.5, 0, 0.5], ["Ce", "3a", 0, 0, 0], ["Pa", "9e", 0.5, 0, 0], ["Se", "6c", 0, 0, 0.2618], ["Se", "18h", 0.1628, 0.8372, 0.596]], "relaxed_in": "r²SCAN+rVV10", "starting_structure": "a calculated one from the Alexandria database"}, "values": {"mean_charges_e": {"K": 0.8, "Ce": 1.75, "Pa": 1.97, "Se": -1.26}, "charges_of_unlike_sites_e": {"Se1": -1.3, "Se2": -1.24}, "mean_basin_volumes_Å3": {"K": 21.8, "Ce": 21.2, "Pa": 22.4, "Se": 38.9}}, "ground_state": {"method": "r²SCAN+rVV10", "program": "our DFT code", "energy_above_hull_meV_per_atom": 63, "magnetic_order": "ferromagnetic"}, "notes_on_the_results": {"notes": ["The remaining notes are on the crystal's structure and ground state.", "The ground state's moments on protactinium are the spins alone, without the orbital moments that spin–orbit coupling brings. The real moments on protactinium, and their order, may be quite different, or they may vanish.", "Spin–orbit coupling takes the ground state's density of states at the Fermi level from 0.47 to 0.61 per eV per atom."]}, "run_times": {"this_property": ["Our DFT code, r²SCAN+rVV10 single point with Bader charges (15 atoms, 6×6×6 k-mesh, spin-polarised): 13 min on 16 vCPUs (Intel Xeon)."]}}